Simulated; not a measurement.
{"formula": "Pd6GaSb", "space_group": "P4/mmm", "property": "Mössbauer parameters", "of": {"nucleus": "121Sb"}, "method": {"name": "r²SCAN", "program": "dft", "known_error": "In our tests its isomer shifts missed 16 measured ones by 0.5 mm/s on average, and its quadrupole couplings missed 83 measured ones of various elements, three of them Sb's, by 10% in the median."}, "notes": ["The parameters are for atoms at rest. Velocities are for the γ ray of 37.13 keV. The coupling is eQVzz, for the ground level's tabulated quadrupole moment Q of −543 mb (Stone, IAEA, INDC(NDS)-0833, 2021).", "The isomer shift is against InSb, from the density at the nucleus by a straight line that is fitted to the measured shifts of 16 sites. In our tests that line put InSb itself at +0.47 mm/s, and not at zero. How well it ranks similar crystals hasn't been tested.", "Spin–orbit coupling is left out, which can move the gradients at and beside Sb. In our tests it moved some heavy elements' by next to nothing, and Bi's in Bi₂Se₃ by over half."], "values": {"sites": {"Sb": {"isomer_shift_mm_per_s": 0.31, "quadrupole_coupling_mm_per_s": -0.65, "Vzz_1e21_V_per_m2": 1.49, "asymmetry": 0, "Vzz_axis": "along c"}}}, "structure": {"cell": {"a": 3.96, "c": 7.865}, "sites": [["Pd", "1a", 0, 0, 0], ["Pd", "1b", 0, 0, 0.5], ["Pd", "4i", 0, 0.5, 0.2425], ["Ga", "1c", 0.5, 0.5, 0], ["Sb", "1d", 0.5, 0.5, 0.5]], "relaxed_in": "r²SCAN", "starting_structure": "a calculated one from the Alexandria database"}, "ground_state": {"method": "r²SCAN", "program": "dft", "energy_above_hull_meV_per_atom": 26, "magnetic_order": "none"}, "notes_on_the_results": {"notes": ["By Löwdin's projections, Sb's valence shell holds 1.62 s and 3.04 p electrons, of which the p orbital along the axis of Vzz holds 1.00 electrons, and the two across it 1.02 each on average. These counts move charge from anions to cations, so they compare only between sites with like neighbours, and to about 0.03 electron. In our tests an imbalance of under 0.2 electron followed the gradient poorly. In a few test crystals an s electron was worth about −19 mm/s of shift, and a p electron +1."]}, "run_times": {"this_property": ["r²SCAN single point with electric field gradients (8 atoms, 3,150 k-points): 16 s on 16 vCPUs (AMD EPYC).", "r²SCAN single point with electric field gradients (8 atoms, 1,536 k-points): 26 s on 4 vCPUs (AMD EPYC).", "r²SCAN single point (8 atoms, 810 k-points): 25 s on 4 vCPUs (AMD EPYC).", "Together these used 7.7 vCPU-minutes."]}}